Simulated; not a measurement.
{"formula": "CoRhPt6", "space_group": "P4/mmm", "property": "Bader charges", "method": {"name": "r²SCAN, with Bader's analysis of the density", "program": "our DFT code", "known_error": "In our tests on over 100 crystals, our DFT code's and VASP's mean charges of an element differed by 0.01 e in the median, and by about 0.3 e at most, in perchlorates, where our DFT code's match a calculation with all the electrons."}, "notes": ["Sites are numbered by element in the order of the structure's list, and are given only where an element's atoms differ by 0.05 e or more.", "A Bader charge is not an oxidation state: in a salt it's usually smaller, and in an alloy it also counts how the atoms share the space.", "Our own script averages the atoms' charges, and gives any maximum of the density on a bond between two like atoms of a non-metal or metalloid to those atoms.", "Electrons between the atoms, as in an electride, count as an atom's unless the density has a maximum there.", "The values leave out spin–orbit coupling.", "The remaining notes are on the crystal's structure and ground state.", "r²SCAN puts the magnetic metals Cr, Fe and Co too low in energy beside many of their compounds, so one that has been made can seem unstable, most of all where that element is among its competing phases.", "The magnetic orders were compared without spin–orbit coupling, which is strong on Rh, and can change which is lowest.", "r²SCAN can give a metal moments that are too large, or that the real one lacks, and can choose the wrong order."], "values": {"mean_charges_e": {"Co": 0.77, "Rh": 0.3, "Pt": -0.18}, "charges_of_unlike_sites_e": {"Pt1": -0.22, "Pt2": -0.13, "Pt3": -0.18}, "mean_basin_volumes_Å3": {"Co": 9.8, "Rh": 13.4, "Pt": 15.8}}, "structure": {"cell": {"a": 3.894, "c": 7.78}, "sites": [["Co", "1a", 0, 0, 0], ["Rh", "1b", 0, 0, 0.5], ["Pt", "1c", 0.5, 0.5, 0], ["Pt", "1d", 0.5, 0.5, 0.5], ["Pt", "4i", 0, 0.5, 0.2456]], "relaxed_in": "r²SCAN", "starting_structure": "a calculated one from the Alexandria database"}, "ground_state": {"method": "r²SCAN", "program": "our DFT code", "energy_above_hull_meV_per_atom": 12, "magnetic_order": "ferromagnetic"}, "run_times": {"this_property": ["Our DFT code, r²SCAN single point with Bader charges (8 atoms, 810 k-points, spin-polarised): 45 s on 16 vCPUs (Intel Xeon)."]}}